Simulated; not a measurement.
{"formula": "K4ScPu3Te8", "space_group": "R-3m", "property": "refractive index and optical absorption", "method": {"name": "r²SCAN+rVV10 by independent particles, moved to HSE06's gap, without excitons, local fields, phonons or spin–orbit coupling", "program": "dft", "known_error": "We have no test on magnets, and in our tests on 54 other crystals with direct gaps over 1.2 eV, it missed the refractive index measured below the gap by 3% on average."}, "notes": ["Spin–orbit coupling, which is left out, splits a partly filled f shell, and may change the gap and this spectrum markedly.", "The onsets share the error of HSE06's gap. We have no test on such magnets, and in our tests on four magnetic dioxides of actinides HSE06 missed the measured gap by 0.3 eV on average.", "Coordinates of k are in the reciprocal axes of the conventional cell.", "The remaining notes are on the crystal's structure and ground state.", "A partly filled 5f shell has several states in r²SCAN, and a calculation can end in one that is up to 0.1 eV per atom above the lowest, with another gap and another ranking of the magnetic orders.", "The ground state's two gaps alone don't show whether spin–orbit coupling has inverted the bands.", "With moments on an open 5f shell, the gap in r²SCAN+rVV10 was typically one to two thirds of HSE06's in our tests, both without spin–orbit coupling, which may narrow them.", "With spin–orbit coupling a gap in r²SCAN+rVV10 is usually too narrow, unless the bands are inverted, so it needn't be nearer the real one than the gap without.", "r²SCAN+rVV10 can choose the wrong magnetic order, or give one to a crystal that really has none."], "caution": "Some of these results are doubtful; see the notes after them.", "structure": {"cell": {"a": 9.012, "c": 24.176}, "sites": [["K", "3a", 0, 0, 0], ["K", "9e", 0.5, 0, 0], ["Sc", "3b", 0, 0, 0.5], ["Pu", "9d", 0.5, 0, 0.5], ["Te", "6c", 0, 0, 0.2392], ["Te", "18h", 0.1593, 0.8407, 0.5694]], "relaxed_in": "r²SCAN+rVV10", "starting_structure": "a calculated one from the Alexandria database"}, "values": {"refractive_index_at_long_wavelengths": 2.52, "electronic_permittivity": 6.35, "refractive_index_at_589_nm": 2.89, "refractive_index_at_589_nm_by_polarisation": {"across c": 3.07, "along c": 2.47}, "birefringence_at_long_wavelengths": 0.295, "birefringence_at_589_nm": 0.599, "abbe_number": null, "onset_of_direct_absorption_at_1_per_μm_eV": 1.75, "onset_above_band_gap_eV": 0.01, "onset_of_direct_absorption_at_10_per_μm_eV": 2.32, "direct_absorption_at_589_nm_per_μm": 2.3, "efficiency_of_an_ideal_solar_cell_0.5_μm_thick_by_direct_absorption_percent": 27.2}, "ground_state": {"method": "r²SCAN+rVV10", "program": "dft", "energy_above_hull_meV_per_atom": 3, "magnetic_order": "ferromagnetic", "kind_of_order_is_decided_in_this_method": false}, "notes_on_the_results": {"notes": ["Every transition is moved up by 0.97 eV, which makes the least direct gap 1.74 eV, as in HSE06. That is also its band gap. The calculated cell is nearly 4 copies of a smaller one, whose bands it folds together, so the least direct gap here may be an indirect gap of that smaller cell.", "The transition across r²SCAN+rVV10's least direct gap, at the zone-boundary point k = (0, 0.5, 1) in this cell's folded zone, is forbidden or nearly so: its Kane energy 2|p|²/m is under 0.01 eV. The first transition at that point whose mean Kane energy is 1 eV or more lies 1.42 eV higher.", "Some polarisation reaches 1 per μm at 1.74 eV, and at 1.98 eV all of them do, a spread of 0.23 eV. By axis, it is first reached at 1.74 eV across c and 1.98 eV along c.", "Up to 9 eV, the mean ε₂, smoothed by 0.1 eV, has peaks of 3.9 at 2.5 eV, 6.3 at 3.7 eV and 8.1 at 7.1 eV.", "Light of 589 nm lies above the direct gap, so the index there is the real part of a complex one, which we haven't tested and which can change fast with the wavelength. The mean index doesn't rise from 656 nm to 486, where it is 2.79 and 2.66, so it has no Abbe number.", "Sunlight (AM1.5G) offers 21.3 mA/cm² above the band gap of 1.74 eV, of which a film 500 nm thick on a mirror, with no reflection at its front, absorbs 20.5. With only the radiative loss of a perfect absorber with that gap, a film's efficiency would be 27.2%. That is as uncertain as the absorption near the edge.", "The shift exceeds the gap that it corrects, so the strength of the absorption near the edge is uncertain. Where that absorption is strong, the index is uncertain too, even at long wavelengths. In a magnet one shift for all transitions is crude, and those within an ion's own shell, which colour many such crystals, are missing. With Pu, spin–orbit coupling could lower the edge by anything from almost nothing to about 1.2 eV, and no value from this spectrum is corrected for that. If p, d or f levels of Pu and Te form a band edge, spin–orbit coupling mixes them, which can brighten a weak or forbidden transition, though not one that parity forbids, and can shrink the spread between polarisations. r²SCAN+rVV10 misplaces the f levels of Pu, so the transitions from or to them are unreliable.", "The remaining notes are on the crystal's structure and ground state.", "The ground state's moments on plutonium are the spins alone, without the orbital moments that spin–orbit coupling brings. The real moments on plutonium, and their order, may be quite different, or they may vanish.", "The magnetic order is undecided, since the lowest states are too close to rank with confidence."]}, "run_times": {"this_property": ["HSE06 single point with band energies (16 atoms, 16 k-points, bands at 3 k-points, spin-polarised): 9.3 min on 16 vCPUs (Intel Xeon).", "HSE06 single point with band energies (16 atoms, 16 k-points, bands at 3 k-points, spin-polarised): 7.1 min on 32 vCPUs (Intel Xeon).", "PBEsol+U single point, 2 runs (16 atoms, 9 k-points, spin-polarised): 14 to 70 s each on 4 vCPUs (Intel Xeon).", "PBEsol+U search for the lowest filling of the orbitals (16 atoms, 9 k-points, spin-polarised, light settings): 5.5 min on 4 vCPUs (Intel Xeon).", "r²SCAN+rVV10 single point with independent-particle optics, 2 runs (16 atoms, 4×4×4 k-mesh, spin-polarised): 1.8 min (1 k-point for the optics, 68 empty bands) and 43 min (138 empty bands, k·p interpolation between the k-points) on 16 vCPUs (Intel Xeon).", "Together these used 19 vCPU-hours."]}}